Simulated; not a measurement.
{"formula": "BaMgTe2O7", "space_group": "Ama2", "property": "Seebeck coefficient against doping and temperature", "of": {"carriers": "electrons"}, "method": {"name": "Boltzmann equation at a constant relaxation time, on r²SCAN's bands with spin–orbit coupling", "program": "The DFT code and BoltzTraP2 26.3.1"}, "notes": ["BoltzTraP2 interpolated the bands from 96 k-points that symmetry leaves distinct, and misses further points near the edges by about 1 meV.", "Each mass is that of one parabolic band with as many electrons and the same conductivity or Seebeck coefficient.", "The values without an axis are for grains of all orientations side by side.", "While one sign of carrier conducts, the coefficient depends on how the relaxation time changes with energy, and not on its length. The second set of values has scattering in proportion to the density of states, which in doped crystals missed measurements by more, nearly always falling short, and sometimes had the wrong sign.", "The highest power factor is sought among the dopings of 10¹⁷ to 10²¹ per cm³ that give the coefficient the carriers' own sign, and leave the Fermi level within 0.5 eV of the gap.", "Doping only moves the Fermi level in the static crystal's bands, which is crude at 10²¹ per cm³. Phonon drag and polarons are left out, and whether the crystal can be so doped or so heated isn't calculated.", "The remaining notes are on the crystal's structure and ground state.", "The gap in r²SCAN is typically 20 to 30% too narrow, by our tests."], "caution": "Some of these results are doubtful; see the notes after them.", "structure": {"cell": {"a": 5.579, "b": 15.279, "c": 7.324}, "sites": [["Ba", "4b", 0.25, 0.2088, 0], ["Mg", "4b", 0.25, 0.1175, 0.4856], ["Te", "4b", 0.25, 0.4221, 0.7383], ["Te", "4b", 0.25, 0.4263, 0.2553], ["O", "4a", 0, 0, 0.125], ["O", "4b", 0.25, 0.364, 0.4975], ["O", "4b", 0.25, 0.4857, 0.9641], ["O", "8c", 0.0057, 0.1439, 0.6879], ["O", "8c", 0.0061, 0.3444, 0.8089]], "relaxed_in": "r²SCAN", "starting_structure": "a measured one from the Crystallography Open Database"}, "values": {"net_doping_per_cm3": [1e+18, 1e+19, 1e+20, 1e+21], "seebeck_coefficient_microvolt_per_K": {"300 K": [-582, -383, -187, -35], "600 K": [-646, -447, -250, -65], "900 K": [-679, -481, -282, -88]}, "seebeck_coefficient_with_scattering_by_density_of_states_microvolt_per_K": {"300 K": [-564, -367, -174, -37], "600 K": [-633, -435, -239, -69], "900 K": [-674, -476, -278, -96]}, "seebeck_coefficient_by_axis_microvolt_per_K": {"a": {"300 K": [-584, -386, -190, -39], "600 K": [-651, -453, -255, -73], "900 K": [-686, -488, -290, -96]}, "b": {"300 K": [-600, -402, -210, -36], "600 K": [-669, -470, -272, -56], "900 K": [-688, -490, -289, -66]}, "c": {"300 K": [-571, -373, -175, -14], "600 K": [-622, -424, -225, -31], "900 K": [-648, -450, -250, -46]}}, "conductivity_over_relaxation_time_1e18_per_ohm_m_s": {"300 K": [0.026, 0.26, 2.6, 23], "600 K": [0.025, 0.25, 2.5, 22], "900 K": [0.024, 0.24, 2.3, 21]}, "conductivity_over_relaxation_time_by_axis_1e18_per_ohm_m_s": {"a": {"300 K": [0.055, 0.55, 5.5, 52], "600 K": [0.054, 0.54, 5.4, 52], "900 K": [0.053, 0.53, 5.3, 50]}, "b": {"300 K": [0.0032, 0.032, 0.33, 4.6], "600 K": [0.0037, 0.037, 0.38, 4.1], "900 K": [0.0038, 0.038, 0.39, 3.6]}, "c": {"300 K": [0.02, 0.2, 1.9, 11], "600 K": [0.017, 0.17, 1.6, 9.7], "900 K": [0.014, 0.14, 1.3, 8.7]}}, "fermi_level_above_the_conduction_band_bottom_eV": {"300 K": [-0.12, -0.06, 0.01, 0.2], "600 K": [-0.28, -0.16, -0.03, 0.19], "900 K": [-0.46, -0.28, -0.09, 0.19]}, "conductivity_mass_in_electron_masses": {"300 K": [1.1, 1.1, 1.1, 1.2], "600 K": [1.1, 1.1, 1.1, 1.3], "900 K": [1.2, 1.2, 1.2, 1.3]}, "seebeck_mass_in_electron_masses": {"300 K": [2.0, 2.0, 1.9, 1.2], "600 K": [1.6, 1.6, 1.6, 1.1], "900 K": [1.4, 1.4, 1.4, 1.0]}, "highest_power_factor_over_relaxation_time_1e10_W_per_m_K2_s": {"300 K": 9.2, "600 K": 18, "900 K": 24}, "doping_at_that_power_factor_per_cm3": {"300 K": 1e+20, "600 K": 3e+20, "900 K": 3e+20}, "seebeck_coefficient_at_that_power_factor_microvolt_per_K": {"300 K": -165, "600 K": -169, "900 K": -177}, "gap_of_these_bands_eV": 2.75}, "ground_state": {"method": "r²SCAN", "program": "dft", "energy_above_hull_meV_per_atom": 0, "magnetic_order": "none"}, "notes_on_the_results": {"notes": ["The bands have a gap of 2.75 eV, against a gap of 2.75 eV without spin–orbit coupling.", "Within 0.3 eV of their bottom, the conduction bands have minima at the zone-boundary point k = (0, 0.5, 0.5) (one valley). Here k is in the reciprocal axes of the conventional cell. Valleys with a barrier of under 15 meV between them count as one."], "on_the_method": {"known_error": "In our only tests with gaps over 1 eV in r²SCAN, on three oxides and TiCoSb, whose gaps reach 2.2 eV, it fell short of all 14 measured coefficients, typically by a third."}}, "run_times": {"this_property": ["r²SCAN+SOC single point with band energies, 3 runs (22 atoms, 36 k-points): from 37 s (bands at 10 k-points) to 92 s (bands at 80 k-points) on 16 vCPUs (AMD EPYC), summing to 3.0 min.", "BoltzTraP2, band interpolation and Boltzmann transport (22 atoms, 30 bands, 96 irreducible k-points): 10 s on 4 vCPUs (Intel Xeon).", "BoltzTraP2, band interpolation and search for valleys (22 atoms, 30 bands, 96 irreducible k-points): 4 s on 4 vCPUs (Intel Xeon).", "Together these used 48 vCPU-minutes."]}}